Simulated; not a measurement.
{"formula": "Fe3SnGe2", "space_group": "P6/mmm", "property": "Bader charges", "method": {"name": "r²SCAN, with Bader's analysis of the density", "program": "our DFT code", "known_error": "In our tests on over 100 crystals, our DFT code's and VASP's mean charges of an element differed by 0.01 e in the median, and by about 0.3 e at most, in perchlorates, where our DFT code's match a calculation with all the electrons."}, "notes": ["A Bader charge is not an oxidation state: in a salt it's usually smaller, and in an alloy it also counts how the atoms share the space.", "Our own script averages the atoms' charges, and gives any maximum of the density on a bond between two like atoms of a non-metal or metalloid to those atoms.", "Electrons between the atoms, as in an electride, count as an atom's unless the density has a maximum there.", "The values leave out spin–orbit coupling.", "The remaining notes are on the crystal's structure and ground state.", "r²SCAN puts the magnetic metals Cr, Fe and Co too low in energy beside many of their compounds, so one that has been made can seem unstable, most of all where that element is among its competing phases. r²SCAN puts grey tin, the reference for Sn, about 0.1 eV per atom too far below white tin, the metal (against the real difference in Mehl et al., arXiv:2010.07168). So a metal's formation energy can be about 0.1 eV too high for each Sn atom, as our fit to measured intermetallics also finds, with a wide scatter. That changes its energy above the hull only where elemental Sn is a competing phase.", "r²SCAN can give a metal moments that are too large, or that the real one lacks, and can choose the wrong order."], "structure": {"cell": {"a": 5.203, "c": 4.011}, "sites": [["Fe", "3f", 0.5, 0, 0], ["Sn", "1a", 0, 0, 0], ["Ge", "2d", "1/3", "2/3", 0.5]], "relaxed_in": "r²SCAN", "starting_structure": "a calculated one from the Open Quantum Materials Database"}, "values": {"mean_charges_e": {"Fe": 0.11, "Sn": 0.12, "Ge": -0.23}, "mean_basin_volumes_Å3": {"Fe": 11.9, "Sn": 22.7, "Ge": 17.8}}, "ground_state": {"method": "r²SCAN", "program": "our DFT code", "energy_above_hull_meV_per_atom": 95, "magnetic_order": "antiferromagnetic"}, "run_times": {"this_property": ["Our DFT code, r²SCAN single point with Bader charges (12 atoms, 600 k-points, spin-polarised): 20 s on 16 vCPUs (AMD EPYC)."]}}